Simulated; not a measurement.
{"step": "Ru(CH3C(CH)CHC(CH2)CH3)* → Ru* + CH3C(CH)CHC(CH2)CH3*", "covered_by": "O*, 18 in the cell, or 13.3 a nm²", "face": "Ru(10-15)", "about": "Part of a network of reactions for the thermal atomic layer deposition of Ru on itself. The slab was cut from the crystal at rev-vdW-DF2's lattice (a = 2.711, c = 4.276 Å), and is 7.2 Å thick, with its lowest 50% of atoms held. It has narrow (0001) terraces, between steps of both close-packed sorts. In rev-vdW-DF2's tests of this slab with Cl, CO and an adatom, a finer k-mesh than the energies' moved an energy of adsorption by up to 0.01 eV (0.6%), a wider cell (where the site was the same) by 0.01 eV (0.6%), and more held layers by 0.13 eV (7.0%), where the percentages are of those energies' mean size.", "method": "Plane-wave PAW DFT in our DFT code. rev-vdW-DF2 made the structures and vibrations, from starts that learned potentials proposed, and r²SCAN+rVV10, optB88-vdW and RPBE are single points on those structures. optB88-vdW is close kin to rev-vdW-DF2, so their agreement shows little. RPBE has no dispersion, so it binds large fragments too weakly, to the slab and to each other. A star marks what is adsorbed. Energies are electronic, with no zero-point energy unless they say so. PET-MAD ran with D3 dispersion. The slab is Ru80, with its lowest 40 atoms held, in a cell of 1.35 nm² by 25 Å, with a dipole correction. Its k-mesh is 2×2 shifted for structures and 3×3 for energies, which are extrapolated from a Gaussian smearing of 0.2 eV. Each energy had a search for lower electronic states. rev-vdW-DF2's also tested for a magnet, and the other methods have spin only where it found one. In a bond or a structure the slab's atoms are marked (s) and the layer's (l), and z is from the slab's highest atom under the layer alone. Atoms count as bonded within 1.22 times the sum of their covalent radii plus 0.1 Å, and hollows of different stacking aren't told apart. Wavenumbers are with the slab held still, so by the reduced mass the stretch of a bond to one of its atoms is too low, by up to about half where that atom is much the lighter. The layer is held still too, so the stretch of a heavy atom's bond to one of its light atoms can be several times too low. The layer's copies are spectators, and whatever the equation names is added to them. Every structure has that same count, which stay whole on the slab but are arranged anew, and its energy is taken against the layer alone, as its own search arranged it, which needn't be the lowest way. What is added can squeeze the spectators into the rest of a small cell, which can cost more than on a wide face at this coverage. Only a metal atom that is added, bare or in a complex, may bond to spectators, and not if one of its ligands is their like. Any other bond to one counts as another species, and so as another step. Whether such a layer would form, or last at a process's temperature, isn't tested here. Each reactant and product is at its lowest found, in a cell of its own with the whole layer.", "the_layer_alone_in_rev-vdW-DF2": {"copies_by_their_bonds": {"O to 3 Ru": 13, "O to 2 Ru": 5}}, "search": "The learned potential PET-MAD began 64 scans, tried tops in 128 further arrangements of the spectators, and refined the lowest. A further search put DFT's top on the clean face among the spectators. DFT tried only the lowest few paths, and a lower one may exist. Moves between sites, of the spectators too, are taken to be faster than the step.", "known_errors": ["Against 15 barriers of small molecules on Ru, Rh, Ir and NiAl, derived from measurements (three are those of functionals that match molecular beams, one of them RPBE), the mean absolute error was 0.41 eV (46% of the mean size) in rev-vdW-DF2, 0.50 (55%) in r²SCAN+rVV10, 0.35 (39%) in optB88-vdW and 0.16 (18%) in RPBE. On average rev-vdW-DF2 put the 7 from the gas 0.56 eV (77%) too low, the 5 splittings on the surface 0.29 eV (31%) too low and the 3 recombinations 0.28 eV (22%) too high. In rev-vdW-DF2, 29 differences between them of over 0.2 eV (0.87 on average) were 58% off, and 86% had the right sign. So rev-vdW-DF2 missed our pass mark (0.2 eV and 25%, with differences under 50% off and 85% right in sign). RPBE met it. Trends between faces are barely tested. No measured case had a halogen, a precursor or a large ligand, or was on Mo or a silicide.", "In all 26 whole reactions that were checked against tabulated enthalpies (of metal halides, carbonyls and RuO₄), all four methods put the way from the gaseous precursor to the film too far uphill, by a mean 1.6 to 1.9 eV a molecule (47% to 57% of the mean size). Their spread doesn't show this error, and how it's shared among the steps is unknown.", "That check is of clean faces. Among spectators only two values were checked, water's binding among O on Ru and CO's barrier to burning among O on Rh (with 0.44 of a layer, against the measured 0.5), and the mean absolute error was 0.18 eV (20% of the mean size) in rev-vdW-DF2, 0.33 (37%) in r²SCAN+rVV10, 0.18 (21%) in optB88-vdW and 0.27 (30%) in RPBE. These are too few for a pass.", "A lower arrangement may exist. A fragment that is no step's reactant has seldom had such a start.", "Of 161 random states and tops on covered faces, a search twice as long from another seed found one lower by over 0.1 eV for 29 (18%), by 1.12 eV at most, and only a higher one for 25. It found one for 1 of the 2 that had none.", "In 14 random cases with no spin in the narrower cells, VASP's r²SCAN+rVV10 gave the saddles' heights over their two ends within 0.008 eV of this program's on average (1.0% of their mean size), and 0.04 eV at worst."], "outcome": "The top is a saddle that was converged on DFT's forces, with a negative curvature along its mode. DFT relaxations from its two sides gave the structures before and after it. Those could stop at 0.05 eV/Å, so either may be a shelf and no true minimum.", "top_above_the_reactants_eV": {"covered": {"rev-vdW-DF2": 4.97, "r²SCAN+rVV10": 5.21, "optB88-vdW": 4.94, "RPBE": 5.65, "range": "0.71 eV, 14% of their mean size (0.27 eV without RPBE)"}, "clean": {"rev-vdW-DF2": 1.44, "r²SCAN+rVV10": 1.56, "optB88-vdW": 1.44, "RPBE": 1.47}}, "top_above_the_products_eV": {"covered": {"rev-vdW-DF2": 4.47, "r²SCAN+rVV10": 4.74, "optB88-vdW": 4.33, "RPBE": 3.71, "range": "1.03 eV, 24% of their mean size (0.41 eV without RPBE)"}, "clean": {"rev-vdW-DF2": 0.88, "r²SCAN+rVV10": 0.94, "optB88-vdW": 0.79, "RPBE": 0.69}}, "reaction_energy_eV": {"covered": {"rev-vdW-DF2": 0.5, "r²SCAN+rVV10": 0.47, "optB88-vdW": 0.61, "RPBE": 1.94, "range": "1.47 eV, 167% of their mean size (0.14 eV without RPBE)", "signs": "agree"}, "clean": {"rev-vdW-DF2": 0.56, "r²SCAN+rVV10": 0.61, "optB88-vdW": 0.65, "RPBE": 0.78}}, "rise_of_the_top_from_the_clean_face_eV": {"rev-vdW-DF2": 6.57, "r²SCAN+rVV10": 6.82, "optB88-vdW": 6.14, "RPBE": 6.92, "range": "0.78 eV, 12% of their mean size (0.68 eV without RPBE)", "signs": "agree"}, "rates": {"about": "By transition-state theory, at kT/h over the highest in free energy of the top and the two sides, with no tunnelling, diffusion or count of equivalent paths. Where two fragments meet, a constant is per site, and is to be multiplied by both coverages. The adsorbate's atoms vibrate harmonically on a rigid slab, with imaginary modes and those under 50 cm⁻¹ raised to that, which understates the entropy of what is loosely bound. They leave out the layer's own vibrations and the entropy of its arrangements.", "°C": [200, 300, 400], "forward": {"rev-vdW-DF2_zero_point_change_to_the_top_eV": -0.08, "rev-vdW-DF2_prefactor_over_the_top_at_300_°C_per_s": "8.8e+12", "log10_rate_constant_per_s": {"rev-vdW-DF2": [-39.2, -30.1, -23.6], "r²SCAN+rVV10": [-41.9, -32.2, -25.5], "optB88-vdW": [-39.0, -29.9, -23.5], "RPBE": [-46.5, -36.1, -28.7], "range": [7.5, 6.2, 5.2], "range_without_RPBE": [2.9, 2.3, 2.0]}}, "backward": {"rev-vdW-DF2_zero_point_change_to_the_top_eV": -0.08, "rev-vdW-DF2_prefactor_over_the_top_at_300_°C_per_s": "2.2e+14", "log10_rate_constant_per_s": {"rev-vdW-DF2": [-32.5, -24.2, -18.4], "r²SCAN+rVV10": [-35.4, -26.6, -20.5], "optB88-vdW": [-31.0, -23.0, -17.4], "RPBE": [-24.5, -17.6, -12.8], "range": [10.9, 9.0, 7.7], "range_without_RPBE": [4.4, 3.6, 3.1]}}}, "in_rev-vdW-DF2": {"apart": {"Ru(CH3C(CH)CHC(CH2)CH3)*": "no bond to the slab; Ru to a spectator's O (×2)", "Ru*": "Ru to 5 Ru; Ru to a spectator's O (×2)", "CH3C(CH)CHC(CH2)CH3*": "C to 2 Ru; C to 1 Ru (×3)"}, "along_the_path": {"before": {"eV_against_the_top_on_the_structures_mesh": -0.75, "parting_Ru1–C4_Å": 2.19, "bonded": "Ru to 2 Ru; C to 1 Ru; Ru to a spectator's O"}, "top": {"eV_against_the_top_on_the_structures_mesh": 0.0, "parting_Ru1–C4_Å": 2.35, "bonded": "Ru to 4 Ru; C to 2 Ru; Ru to a spectator's O"}, "after": {"eV_against_the_top_on_the_structures_mesh": -1.25, "parting_Ru1–C4_Å": 3.67, "bonded": "Ru to 4 Ru; C to 2 Ru; C to 1 Ru (×2); Ru to a spectator's O (×3)"}}, "at_the_top": {"bonds_to_the_slab_Å": {"Ru1–Ru(s)": [2.47, 2.54, 2.8, 3.07], "C2–Ru(s)": [2.16, 2.18]}, "own_bonds_Å": {"Ru1–C2": 2.53, "Ru1–C4": 2.35, "C2–C4": 1.44, "C4–C5": 1.52, "C4–C9": 1.44, "C9–C11": 1.45, "C11–C12": 1.35, "C11–C15": 1.51}, "bader_charge_e": 0.58, "bader_charges_e": {"Ru1": 0.61, "C2": -0.32, "C4": -0.09, "C5": -0.01, "C9": -0.11, "C11": 0.01, "C12": -0.03, "C15": 0.02}, "work_function_eV": {"the_layer_alone": 6.83, "with_it": 5.27}, "wavenumbers_cm-1": "52i 56 81 102 109 121 127 148 167 187 201 234 247 302 374 395 459 510 560 584 640 761 809 830 896 914 964 978 998 1002 1031 1133 1209 1265 1294 1357 1365 1372 1394 1421 1423 1440 1445 1585 2655 2943 2977 3004 3004 3023 3039 3044 3067 3159", "to_the_nearest_spectators_Å": ["Ru1–O(l) 1.92", "H10–O(l) 2.29", "H17–O(l) 2.34"], "structure_Å": "Ru1 0.00 0.00 0.96; C2 0.63 2.41 1.41; H3 -0.43 2.61 1.58; C4 1.25 1.47 2.31; C5 0.41 0.85 3.42; H6 1.04 0.55 4.27; H7 -0.37 1.56 3.73; H8 -0.14 -0.10 3.14; C9 2.67 1.30 2.17; H10 3.17 2.19 1.77; C11 3.55 0.38 2.85; C12 3.15 -0.81 3.37; H13 3.87 -1.44 3.90; H14 2.15 -1.21 3.24; C15 4.98 0.84 2.97; H16 5.60 0.10 3.49; H17 5.42 1.01 1.97; H18 5.04 1.80 3.51; Ru(s) 0.24 -0.10 -1.82; Ru(s) -1.78 -1.64 -0.93; Ru(s) 1.68 1.38 -0.20; Ru(s) 1.91 -1.20 -0.20; Ru(s) 1.24 4.06 0.16; O(l) -1.86 -0.22 0.54; O(l) 3.22 4.13 0.56; O(l) 5.55 0.59 -0.32"}}, "notes": ["Ru(CH3C(CH)CHC(CH2)CH3)* is bound differently on the clean face (Ru to 5 Ru; C to 2 Ru (×2); C to 1 Ru (×3)), so the two faces' values are of unlike states.", "The two faces' tops are bound in unlike ways, so their difference includes a change of path."], "run_times": ["a search for a fragment's layers with the learned potential PET-MAD (112 atoms): 3,385 s on 16 vCPUs (AMD EPYC).", "anneals by molecular dynamics, and relaxations with a learned potential, and not DFT (98 atoms): 121 s on one shared H100.", "relaxations with a learned potential, and not DFT (98 atoms): 1 s on one shared H100.", "rev-vdW-DF2 relaxation of a slab in our DFT code, 5 runs (98 atoms): 94 to 174 s each on 16 vCPUs (AMD EPYC, Intel Xeon).", "rev-vdW-DF2 single point on a slab in our DFT code, with a search for lower electronic states, 4 runs (98 to 116 atoms): 41 to 1,660 s each on 16 vCPUs (AMD EPYC, Intel Xeon).", "a search for a fragment's poses with the learned potential PET-MAD (98 atoms): 1,046 s on 16 vCPUs (AMD EPYC).", "a search for a step's saddles with the learned potential PET-MAD, 3 runs (98 to 116 atoms): 1,642 to 5,481 s each on 16 vCPUs (AMD EPYC, Intel Xeon).", "a search for a fragment's poses among spectators with the learned potential PET-MAD (116 atoms): 832 s on 16 vCPUs (AMD EPYC).", "rev-vdW-DF2 search for a saddle and its ends in our DFT code, with the learned potential PET-MAD choosing the steps (116 atoms): 1,314 s on 16 vCPUs (AMD EPYC).", "r²SCAN+rVV10 single point on a slab in our DFT code, with a search for lower electronic states, 2 runs (98 to 116 atoms): 583 to 934 s each on 16 vCPUs (AMD EPYC, Intel Xeon).", "optB88-vdW single point on a slab in our DFT code, with a search for lower electronic states, 2 runs (98 to 116 atoms): 88 to 154 s each on 16 vCPUs (AMD EPYC, Intel Xeon).", "RPBE single point on a slab in our DFT code, with a search for lower electronic states, 2 runs (98 to 116 atoms): 110 to 127 s each on 16 vCPUs (AMD EPYC, Intel Xeon).", "rev-vdW-DF2 force constants of an adsorbate by finite differences in our DFT code, 3 runs (116 atoms): 851 to 3,634 s each on 16 vCPUs (AMD EPYC, Intel Xeon)."]}